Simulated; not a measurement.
{"formula": "PtSe2F", "space_group": "P-1", "property": "spin–orbit splittings at the band edges", "method": {"name": "r²SCAN with spin–orbit coupling", "program": "dft", "known_error": "In our tests on 11 semiconductors with no atom heavier than tellurium, r²SCAN's split-off energies were typically 5% under the measured ones (in Carrier and Wei, arXiv:cond-mat/0403409), while its gaps are usually too narrow, and its spin splittings have had only one test against measurement (Sakano et al., arXiv:1205.3005)."}, "notes": ["The bands, and so the gap, were made self-consistent with spin–orbit coupling, with no atom moved.", "The crystal has an inversion, which with time reversal keeps every level twofold, so no band's spins are split.", "Coordinates of k are in the reciprocal axes of the conventional cell."], "caution": "The crystal's structure or ground state is in some doubt; see the notes after the results.", "structure": {"cell": {"a": 3.76, "b": 6.542, "c": 6.326, "alpha": 82.42, "beta": 80.27, "gamma": 85.69}, "sites": [["Pt", "1a", 0, 0, 0], ["Pt", "1e", 0.5, 0.5, 0], ["Se", "2i", 0.0178, 0.3398, 0.7764], ["Se", "2i", 0.4224, 0.151, 0.2022], ["F", "2i", 0.2155, 0.7145, 0.443]], "relaxed_in": "r²SCAN+rVV10", "starting_structure": "a calculated one from the Alexandria database"}, "values": {"r²SCAN_gap_without_the_coupling_eV": 0.36, "r²SCAN_gap_with_the_coupling_eV": 0.29, "valence_top_at": "near k = (0.07, 0.46, −0.03)", "conduction_bottom_at": "zone-boundary point k = (0.5, 0, 0.5)", "valence_spin_splitting_meV": 0, "valence_spin_splitting_coefficient_α_eV_Å": 0, "conduction_spin_splitting_meV": 0, "conduction_spin_splitting_coefficient_α_eV_Å": 0}, "ground_state": {"method": "r²SCAN+rVV10", "program": "dft", "energy_above_hull_meV_per_atom": 115, "magnetic_order": "none"}, "notes_on_the_results": {"notes": ["Without the coupling, neither edge is a threefold level that lies clear of the other bands, so no split-off energy is given.", "The remaining notes are on the crystal's structure and ground state.", "In r²SCAN+rVV10, a gap as narrow as this crystal's is often half the real one, or less."]}, "run_times": {"this_property": ["r²SCAN single point (8 atoms, 60 k-points): 8 s on 4 vCPUs (AMD EPYC).", "r²SCAN single point (8 atoms, 270 k-points): 8 s on 16 vCPUs (AMD EPYC).", "r²SCAN single point with band energies (8 atoms, 160 k-points, bands at 428 k-points): 11 s on 16 vCPUs (AMD EPYC).", "r²SCAN single point with band energies (8 atoms, 160 k-points, bands at 15 k-points): 16 s on 4 vCPUs (AMD EPYC).", "r²SCAN+SOC single point with band energies (8 atoms, 112 k-points, with a search for the band edges over many further k-points): 18 s on 16 vCPUs (AMD EPYC).", "Together these used 11 vCPU-minutes."]}}